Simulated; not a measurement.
{"fragment": "I", "formula": "I", "covered_by": "Cl*, 14 in the cell, or 9.1 a nm²", "face": "NbSi₂(10-12)", "about": "Part of a network of reactions for the thermal atomic layer deposition of NbSi2 on itself. The slab was cut from the crystal at rev-vdW-DF2's lattice (a = 4.810, c = 6.607 Å), and is 7.6 Å thick, with its lowest 52% of atoms held and Si outermost. In rev-vdW-DF2 it had the lowest surface energy, by only 1 to 3%, of 24 endings of 6 low-index faces that aren't polar, each in its smallest cell, at chemical potentials midway between those of the film's equilibria with its two neighbouring solids. In rev-vdW-DF2's tests of this slab with Cl, CO and an adatom, a finer k-mesh than the energies' moved an energy of adsorption by up to 0.006 eV (0.5%), a wider cell (where the site was the same) by 0.01 eV (1.0%), and more held layers by 0.03 eV (2.5%), where the percentages are of those energies' mean size.", "method": "Plane-wave PAW DFT in our DFT code. rev-vdW-DF2 made the structures and vibrations, from starts that learned potentials proposed, and r²SCAN+rVV10, optB88-vdW and RPBE are single points on those structures. optB88-vdW is close kin to rev-vdW-DF2, so their agreement shows little. RPBE has no dispersion, so it binds large fragments too weakly, to the slab and to each other. A star marks what is adsorbed. Energies are electronic, with no zero-point energy unless they say so. PET-MAD ran with D3 dispersion. The slab is Nb27Si60, with its lowest 45 atoms held, in a cell of 1.53 nm² by 22.5 Å, with a dipole correction. Its k-mesh is 2×2 shifted for structures and 3×3 shifted for energies, which are extrapolated from a Gaussian smearing of 0.2 eV. Each energy had a search for lower electronic states. rev-vdW-DF2's also tested for a magnet, and the other methods have spin only where it found one. In a bond or a structure the slab's atoms are marked (s) and the layer's (l), and z is from the slab's highest atom under the layer alone. Atoms count as bonded within 1.22 times the sum of their covalent radii plus 0.1 Å, and hollows of different stacking aren't told apart. Wavenumbers are with the slab held still, so by the reduced mass the stretch of a bond to one of its atoms is too low, by up to about half where that atom is much the lighter. The layer is held still too, so the stretch of a heavy atom's bond to one of its light atoms can be several times too low. The layer's copies are spectators, and whatever the equation names is added to them. Every structure has that same count, which stay whole on the slab but are arranged anew, and its energy is taken against the layer alone, as its own search arranged it, which needn't be the lowest way. What is added can squeeze the spectators into the rest of a small cell, which can cost more than on a wide face at this coverage. Only a metal atom that is added, bare or in a complex, may bond to spectators, and not if one of its ligands is their like. Any other bond to one counts as another species, and so as another step. Whether such a layer would form, or last at a process's temperature, isn't tested here.", "the_layer_alone_in_rev-vdW-DF2": {"copies_by_their_bonds": {"Cl to 1 Nb and 1 Si": 9, "Cl to 1 Si": 4, "Cl to 2 Nb": 1}, "it_rebuilds_the_face": "It moves atoms of the slab by up to about 1.6 Å."}, "known_errors": ["Against 9 binding energies of H, O and small molecules on Ru, Rh and Ir, derived from measurements, the mean absolute error was 0.33 eV (29% of the mean size) in rev-vdW-DF2, 0.49 (43%) in r²SCAN+rVV10, 0.33 (29%) in optB88-vdW and 0.29 (25%) in RPBE. In rev-vdW-DF2, all of them were too strong. RPBE's error is mostly that of NH₃ and two alkanes, which it binds too weakly or not at all. In rev-vdW-DF2, 7 differences between them of over 0.2 eV (0.61 on average) were 25% off, and 100% had the right sign. So rev-vdW-DF2 missed our pass mark (0.2 eV and 25%, with differences under 50% off and 85% right in sign). Trends between faces are barely tested. No measured case had a halogen, a precursor or a large ligand, or was on Mo or a compound.", "That check is of clean faces. Among spectators only two values were checked, water's binding among O on Ru and CO's barrier to burning among O on Rh (with 0.44 of a layer, against the measured 0.5), and the mean absolute error was 0.18 eV (20% of the mean size) in rev-vdW-DF2, 0.33 (37%) in r²SCAN+rVV10, 0.18 (21%) in optB88-vdW and 0.27 (30%) in RPBE. These are too few for a pass.", "A lower arrangement may exist. A fragment that is no step's reactant has seldom had such a start.", "Of 161 random states and tops on covered faces, a search twice as long from another seed found one lower by over 0.1 eV for 29 (18%), by 1.12 eV at most, and only a higher one for 25. It found one for 1 of the 2 that had none.", "In 14 random cases with no spin in the narrower cells, VASP's r²SCAN+rVV10 gave the saddles' heights over their two ends within 0.008 eV of this program's on average (1.0% of their mean size), and 0.04 eV at worst."], "search": "The learned potential PET-MAD relaxed 118 starts, and then 64 changes to the lowest. Another learned potential relaxed the lowest again. DFT relaxed 5 of the proposed structures.", "reaction": "I(g) → I*", "its_energy_eV": {"covered": {"rev-vdW-DF2": -1.74, "r²SCAN+rVV10": -1.65, "optB88-vdW": -1.71, "RPBE": -0.78, "range": "0.96 eV, 65% of their mean size (0.09 eV without RPBE)", "signs": "agree"}, "clean": {"rev-vdW-DF2": -2.82, "r²SCAN+rVV10": -2.89, "optB88-vdW": -2.77, "RPBE": -2.25}}, "rise_from_the_clean_face_eV": {"rev-vdW-DF2": 1.07, "r²SCAN+rVV10": 1.24, "optB88-vdW": 1.06, "RPBE": 1.47, "range": "0.41 eV, 34% of their mean size (0.18 eV without RPBE)", "signs": "agree"}, "in_rev-vdW-DF2": {"bonded": "I to 2 Nb and 2 Si", "bonded_on_the_clean_face": "I to 1 Nb and 1 Si", "bonds_to_the_slab_Å": {"I1–Si(s)": [2.77, 3.03], "I1–Nb(s)": [2.94, 3.1]}, "bader_charge_e": -0.23, "work_function_eV": {"the_layer_alone": 5.21, "with_it": 5.2}, "wavenumbers_cm-1": "84 108 119", "to_the_nearest_spectators_Å": ["I1–Cl(l) 3.32", "I1–Cl(l) 3.35", "I1–Cl(l) 3.44"], "structure_Å": "I1 0.00 0.00 0.86; Nb(s) 0.24 1.85 -1.61; Nb(s) 1.56 -1.02 -1.42; Si(s) -2.27 0.90 -0.93; Si(s) -0.69 -2.14 -0.75; Cl(l) -3.10 1.19 1.02; Cl(l) 3.15 0.92 1.51; Cl(l) 0.31 3.41 0.56"}, "notes_on_the_results": {"doubts": ["I*, with the layer, moves an atom of the slab by about 1.57 Å, so it doesn't simply lie on the face as that was cut."]}, "run_times": ["a search for a fragment's layers with the learned potential PET-MAD (107 atoms): 3,596 s on 16 vCPUs (AMD EPYC).", "anneals by molecular dynamics, and relaxations with a learned potential, and not DFT (101 atoms): 86 s on one shared H100.", "relaxations with a learned potential, and not DFT, 2 runs (101 to 102 atoms): 1 s each on one shared H100.", "rev-vdW-DF2 relaxation of a slab in our DFT code, 10 runs (101 to 102 atoms): 71 to 150 s each on 16 vCPUs (AMD EPYC, Intel Xeon).", "rev-vdW-DF2 single point on a slab in our DFT code, with a search for lower electronic states, 4 runs (101 to 102 atoms): 61 to 322 s each on 16 vCPUs (AMD EPYC, Intel Xeon).", "a search for a fragment's poses with the learned potential PET-MAD (88 atoms): 99 s on 16 vCPUs (AMD EPYC).", "a search for a fragment's poses among spectators with the learned potential PET-MAD (102 atoms): 611 s on 16 vCPUs (Intel Xeon).", "r²SCAN+rVV10 single point on a slab in our DFT code, with a search for lower electronic states, 2 runs (101 to 102 atoms): 140 to 160 s each on 16 vCPUs (AMD EPYC).", "optB88-vdW single point on a slab in our DFT code, with a search for lower electronic states, 2 runs (101 to 102 atoms): 55 to 67 s each on 16 vCPUs (AMD EPYC, Intel Xeon).", "RPBE single point on a slab in our DFT code, with a search for lower electronic states, 2 runs (101 to 102 atoms): 56 to 85 s each on 16 vCPUs (AMD EPYC, Intel Xeon).", "rev-vdW-DF2 force constants of an adsorbate by finite differences in our DFT code (102 atoms): 87 s on 16 vCPUs (AMD EPYC)."]}